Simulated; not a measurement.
{"formula": "SrZrN2", "space_group": "P4/nmm", "property": "orbital make-up of the electronic states", "method": {"name": "r²SCAN, with Löwdin's projections of the states", "program": "our DFT code", "known_error": "In our tests on 61 crystals, our DFT code and VASP agreed within 0.05 eV on a centre and 1 point on a share nine times in ten, but another choice of orbitals often changes a share by 10 to 60% of itself, and typically moves a centre by 0.1 eV, or by 0.3 for an early metal's d and 0.7 for a metal's p."}, "notes": ["Our DFT code projects the states on free atoms' orbitals, made orthogonal by Löwdin's method, and our own script averages over energy, so counts and shares are approximate.", "A shell's centre is the mean energy of the middle 80% of its filled states, over all its element's atoms, and its marks are the means around their 10% and 90% points. Its count includes its share of the bonds, so a formally empty shell has one too.", "What a shell has below the lowest energy that is counted, as in the 2s bands of N, O and F, is left out, so its count can be short.", "Energies are from the valence-band top, and states are counted down to −12 eV. A shell may have gaps between its marks, so its centre is a mean and needn't be a level. Weight in a distant band can pull a mark far out, and the centre too.", "The shares of the highest filled and the lowest empty state are means over any states that are degenerate with them. Those within 0.3 eV can differ, since a flatter band nearby can outweigh that state.", "The rest of the states lies in shells that aren't named, such as most elements' outer s, or in no orbital, as between the atoms. Most metals' empty p shells aren't projected on, so their neighbours' counts and shares take in part of that weight.", "The empty d shell of Sr is projected on for the shares, and not for the counts.", "The d shell of Sr is wide enough to take in part of the neighbours' states, so its weight in the filled states can be too high.", "The remaining notes are on the crystal's structure and ground state.", "The gap in r²SCAN is typically 20 to 30% too narrow, by our tests."], "structure": {"origin_choice": 2, "cell": {"a": 4.056, "c": 8.275}, "sites": [["Sr", "2c", 0.25, 0.25, 0.3579], ["Zr", "2c", 0.25, 0.25, 0.9052], ["N", "2a", 0.75, 0.25, 0], ["N", "2c", 0.25, 0.25, 0.6626]], "relaxed_in": "r²SCAN", "starting_structure": "a calculated one from the Materials Project"}, "values": {"filled_shells": {"Zr 4d": {"electrons_per_atom": 2.3, "centre_eV": -2.82, "lower_mark_eV": -5.7, "upper_mark_eV": -1.1}, "N 2p": {"electrons_per_atom": 4.4, "centre_eV": -1.83, "lower_mark_eV": -3.7, "upper_mark_eV": -0.7}}, "shares_within_0.3_eV_of_the_valence_band_top_percent": {"N 2p": 89, "Sr 4d": 5, "Zr 4d": 2, "the rest": 4}, "shares_within_0.3_eV_of_the_conduction_band_bottom_percent": {"Zr 4d": 93, "N 2p": 5, "Sr 4d": 1, "the rest": 1}, "shares_of_the_highest_filled_state_percent": {"N 2p": 95, "Sr 4d": 2, "the rest": 3}, "shares_of_the_lowest_empty_state_percent": {"Zr 4d": 98, "Sr 4d": 1, "the rest": 1}}, "ground_state": {"method": "r²SCAN", "program": "our DFT code", "energy_above_hull_meV_per_atom": 0, "magnetic_order": "none"}, "run_times": {"this_property": ["Our DFT code, r²SCAN single point with density of states, 2 runs (8 atoms, 108 k-points, 1,372-point k-mesh for the density of states): 7 to 8 s each on 16 vCPUs (AMD EPYC).", "Of these, the runs added for the analysis of the shells (methods run: r²SCAN) used 2.1 vCPU-minutes.", "Of these, the runs added for the analysis of the band edges (methods run: r²SCAN) used 1.9 vCPU-minutes.", "A calculation may also rest on runs that weren't added for it."]}}